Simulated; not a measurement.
{"formula": "Sc3NiN", "space_group": "Cmcm", "property": "relaxed structure and formation energy", "method": {"name": "r²SCAN", "program": "dft", "known_error": "On compounds other than oxides and halides in our tests, it missed measured formation enthalpies by 0.06 eV per atom and volumes by 1.6% on average. Its competing phases and elements may have used any of our builds. Put on one zero, their energies agreed within 0.13 meV per atom in nine of ten, but about one magnetic run in fifty ended in another state."}, "notes": ["A learned potential took the relaxation's first steps, and DFT finished it. No distortion of lower symmetry was looked for, except any that an order of spins or orbitals brings, so the crystal may be unstable against one.", "The hull is built from a list of measured and predicted phases of these elements, in the same method. Most of those were relaxed by a learned potential and then loosely by DFT, which in a few left the potential's cell as it was.", "In our tests the cohesive energies of 22 transition metals missed by 0.4 eV per atom on average, and a compound carries its elements' errors in proportion.", "The states at the Fermi level are averaged over about 0.1 eV.", "A label such as Sc1 counts that element's sites, in the structure's order.", "Our list of phases has no other structure of this formula, so none was compared."], "caution": "Some of these results are doubtful; see the notes after them.", "structure": {"cell": {"a": 3.248, "b": 11.387, "c": 8.542}, "sites": [["Sc", "4c", 0, 0.0632, 0.25], ["Sc", "8f", 0, 0.3719, 0.0608], ["Ni", "4c", 0, 0.745, 0.25], ["N", "4a", 0, 0, 0]], "relaxed_in": "r²SCAN", "before_relaxation": {"source": "a calculated one from the Alexandria database", "space_group": "Cmcm", "cell": {"a": 3.277, "b": 11.385, "c": 8.559}, "sites": [["Sc", "4c", 0, 0.0611, 0.25], ["Sc", "8f", 0, 0.3718, 0.0595], ["Ni", "4c", 0, 0.746, 0.25], ["N", "4a", 0, 0, 0]]}}, "values": {"formation_energy_eV_per_atom": -0.99, "energy_above_hull_meV_per_atom": 90, "cohesive_energy_eV_per_atom": 5.3, "band_gap_eV": 0.0, "states_at_fermi_level_per_eV_per_atom": 0.64, "unenhanced_sommerfeld_coefficient_mJ_per_K2_per_mol_of_atoms": 1.51, "density_g_per_cm3": 4.36, "volume_Å3_per_atom": 15.8, "magnetic_order": "ferromagnetic", "kind_of_order_is_decided_in_this_method": false, "net_moment_μB_per_formula_unit": 0.51, "dimensions_of_bonding": 3, "is_polar": false, "nearest_neighbours_Å": {"Sc–N": 2.24, "Sc–Ni": 2.63}, "neighbours": {"Sc1": "2 N at 2.25 Å (143° apart), 2 Ni at 2.63 Å and 10 Sc (4 at 3.16, 4 at 3.20 and 2 at 3.25 Å)", "Sc2": "2 N at 2.24 Å (93° apart), 3 Ni (2 at 2.71 and 1 at 2.97 Å) and 10 Sc at 3.10 to 3.38 Å", "Ni": "8 Sc (2 at 2.63, 4 at 2.71 and 2 at 2.97 Å)", "N": "6 Sc (4 at 2.24 and 2 at 2.25 Å) [NSc₆ octahedron]"}, "shortest_distances_of_other_pairs_Å": {"Ni–Ni": 3.25}, "lowest_mixture_of_other_formulas": [{"formula": "Sc2Ni", "space_group": "Pnma", "share_of_atoms": 0.48, "formation_energy_eV_per_atom": -0.337, "structure_is_by_analogy": true}, {"formula": "Sc6N5", "space_group": "C2/m", "share_of_atoms": 0.44, "formation_energy_eV_per_atom": -2.002, "structure_is_from": "Alexandria"}, {"formula": "ScNi", "space_group": "Pm-3m", "share_of_atoms": 0.08, "formation_energy_eV_per_atom": -0.466, "structure_is_from": "the Materials Project"}], "energy_above_that_mixture_meV_per_atom": 90}, "notes_on_the_results": {"notes": ["The formation energy is relative to hcp Sc (ferromagnetic in r²SCAN, unlike the real metal; the moments lower that metal by about 40 meV per Sc atom), ferromagnetic fcc Ni and N₂ molecules.", "The magnetic order is undecided, since a rougher run with opposed spins, which are slight within the atomic spheres, ended near or below parallel spins and wasn't followed up. DFT often gives a metal weak moments that the real one lacks, so this one's may not be real."]}, "run_times": {"relaxation_and_ground_state": ["The learned potential PET-OMat, first guess at the structure, which DFT may not use (10 atoms): 6 s on 4 vCPUs (AMD EPYC).", "r²SCAN single point, 6 runs (10 atoms): from 6 s (288 k-points, light settings) to 33 s (288 k-points, spin-polarised, light settings) on 4 vCPUs (AMD EPYC), summing to 1.7 min.", "r²SCAN single point, 5 runs (spin-polarised): from 20 s to 57 s (both of those: 20 atoms, 144 k-points, light settings) on 16 vCPUs, summing to 3.0 min.", "r²SCAN relaxation, 3 runs (10 atoms): from 12 s (288 k-points, 5 steps) to 30 s (600 k-points, spin-polarised, 5 steps) on 16 vCPUs, summing to 68 s.", "r²SCAN single point with band energies (10 atoms, 600 k-points, bands at 238 k-points, spin-polarised): 26 s on 16 vCPUs (AMD EPYC).", "Together these used 81 vCPU-minutes."]}}